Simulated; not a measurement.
{"formula": "TlAs2O6", "space_group": "P-31m", "property": "Seebeck coefficient against doping and temperature", "of": {"carriers": "electrons"}, "method": {"name": "Boltzmann equation at a constant relaxation time, on HSE06's bands with spin–orbit coupling, as our own script fitted them to its levels and r²SCAN's", "program": "The DFT code and BoltzTraP2 26.3.1", "known_error": "In our only tests with gaps over 1 eV in r²SCAN, on three oxides and TiCoSb, whose gaps reach 2.2 eV, it fell short of all 14 measured coefficients, typically by a third. Our checks add no k-points between the lines that a note describes, so a value can occasionally be off by several times what they show, above all where many bands cross near an edge, as in a supercell."}, "notes": ["Each mass is that of one parabolic band with as many electrons and the same conductivity or Seebeck coefficient.", "The values without an axis are for grains of all orientations side by side.", "While one sign of carrier conducts, the coefficient depends on how the relaxation time changes with energy, and not on its length. The second set of values has scattering in proportion to the density of states, which in doped crystals missed measurements by more, nearly always falling short, and sometimes had the wrong sign.", "The highest power factor is sought among the dopings of 10¹⁷ to 10²¹ per cm³ that give the coefficient the carriers' own sign, and leave the Fermi level within 0.5 eV of the gap.", "Doping only moves the Fermi level in the static crystal's bands, which is crude at 10²¹ per cm³. Phonon drag and polarons are left out, and whether the crystal can be so doped or so heated isn't calculated.", "The remaining notes are on the crystal's structure and ground state.", "The gap in r²SCAN is typically 20 to 30% too narrow, by our tests."], "caution": "Some of these results are doubtful; see the notes after them.", "values": {"net_doping_per_cm3": [1e+18, 1e+19, 1e+20, 1e+21], "seebeck_coefficient_microvolt_per_K": {"300 K": [-338, -156, -44, null], "600 K": [-430, -238, -85, null], "900 K": [-485, -291, -121, null]}, "seebeck_coefficient_with_scattering_by_density_of_states_microvolt_per_K": {"300 K": [-291, -114, -18, null], "600 K": [-376, -186, -40, null], "900 K": [-426, -232, -64, null]}, "seebeck_coefficient_by_axis_microvolt_per_K": {"a": {"300 K": [-340, -158, -47, null], "600 K": [-434, -242, -92, null], "900 K": [-494, -299, -132, null]}, "c": {"300 K": [-335, -152, -38, null], "600 K": [-422, -229, -70, null], "900 K": [-469, -273, -94, null]}}, "conductivity_over_relaxation_time_1e18_per_ohm_m_s": {"300 K": [0.09, 0.88, 7.3, null], "600 K": [0.083, 0.82, 7.0, null], "900 K": [0.076, 0.75, 6.5, null]}, "conductivity_over_relaxation_time_by_axis_1e18_per_ohm_m_s": {"a": {"300 K": [0.086, 0.85, 7.5, null], "600 K": [0.082, 0.81, 7.2, null], "900 K": [0.077, 0.76, 7.0, null]}, "c": {"300 K": [0.098, 0.94, 6.9, null], "600 K": [0.087, 0.84, 6.4, null], "900 K": [0.075, 0.73, 5.6, null]}}, "fermi_level_above_the_conduction_band_bottom_eV": {"300 K": [-0.04, 0.04, 0.23, null], "600 K": [-0.13, 0.0, 0.22, null], "900 K": [-0.25, -0.06, 0.19, null]}, "conductivity_mass_in_electron_masses": {"300 K": [0.31, 0.32, 0.39, null], "600 K": [0.34, 0.34, 0.4, null], "900 K": [0.37, 0.38, 0.43, null]}, "seebeck_mass_in_electron_masses": {"300 K": [0.3, 0.3, 0.32, null], "600 K": [0.31, 0.31, 0.32, null], "900 K": [0.31, 0.31, 0.33, null]}, "highest_power_factor_over_relaxation_time_1e10_W_per_m_K2_s": {"300 K": 2.2, "600 K": 5.8, "900 K": 9.8}, "doping_at_that_power_factor_per_cm3": {"300 K": 1e+19, "600 K": 4e+19, "900 K": 7e+19}, "seebeck_coefficient_at_that_power_factor_microvolt_per_K": {"300 K": -135, "600 K": -140, "900 K": -148}, "gap_of_these_bands_eV": 2.17}, "structure": {"cell": {"a": 4.868, "c": 11.154}, "sites": [["Tl", "1a", 0, 0, 0], ["Tl", "1b", 0, 0, 0.5], ["As", "4h", "1/3", "2/3", 0.2201], ["O", "6k", 0.3749, 0, 0.1227], ["O", "6k", 0.3809, 0, 0.6935]], "relaxed_in": "r²SCAN", "starting_structure": "a calculated one from the Open Quantum Materials Database"}, "ground_state": {"method": "r²SCAN", "program": "dft", "energy_above_hull_meV_per_atom": 0, "magnetic_order": "none"}, "notes_on_the_results": {"notes": ["The bands are r²SCAN's, corrected by a fit to HSE06's own levels at 38 k-points. Near the edges the fit misses a point that is left out of it by about 5 meV, on average.", "The bands have a gap of 2.17 eV, against a gap of 1.51 eV in r²SCAN with spin–orbit coupling.", "Within 0.3 eV of their bottom, the conduction bands have minima at A (one valley). Valleys with a barrier of under 15 meV between them count as one. Where two bands cross, the interpolation can make the crossing look like a valley.", "The sums count the calculated bands' states within 1.2 eV of the band edges, with BoltzTraP2's limit on the Fermi function's argument (fd._FD_XMAX) set to 60. For the second set, our script finds the mean squared velocity at each energy in bins of 0.005 meV, on up to eight randomly shifted k-meshes.", "BoltzTraP2 interpolated the bands from 346 k-points that symmetry leaves distinct, and misses further points near the edges by about 1 meV. The crystal's lattice planes lie up to 11.2 Å apart, so each k-point near a band edge was put on a line of 16 across the zone, at right angles to those planes. As a check, the sums were repeated with lines of half as many, and with a Fourier series that is smoother from one line to the next, each time with other random shifts. That changes the given tables of Seebeck coefficients and conductivities by 1% or less, with a coefficient's size taken as at least 86 μV/K and at most 500.", "A null Seebeck coefficient at one doping is where the Fermi level would lie over 0.5 eV beyond the gap, which wasn't calculated."]}, "run_times": {"this_property": ["r²SCAN+SOC single point with band energies, 5 runs (18 atoms, 48 k-points): from 8 s (bands at 3 k-points) to 29 s (bands at 64 k-points) on 16 vCPUs (AMD EPYC), summing to 95 s.", "Gaussian-process model of a hybrid's correction to the bands, 3 runs: 1 to 2 s each on 4 vCPUs, summing to 5 s.", "HSE06+SOC single point with band energies, 4 runs (18 atoms, 32 k-points, light settings): from 82 s (bands at 6 k-points) to 1.8 min (bands at 9 k-points) on 32 vCPUs (AMD EPYC), summing to 6.5 min.", "r²SCAN+SOC single point with band energies, 3 runs (18 atoms, 48 k-points): from 33 s (bands at 87 k-points) to 86 s (bands at 88 k-points) on 16 vCPUs (Intel Xeon), summing to 2.6 min.", "BoltzTraP2, band interpolation and Boltzmann transport, 3 runs (18 atoms, 3 bands): from 7 s (346 irreducible k-points) to 9 s (186 irreducible k-points) on 4 vCPUs (AMD EPYC), summing to 25 s.", "BoltzTraP2, band interpolation and search for valleys (18 atoms, 3 bands, 90 irreducible k-points): 4 s on 4 vCPUs (AMD EPYC).", "Together these used 4.6 vCPU-hours."]}}